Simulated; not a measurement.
{"formula": "Ca6Ag2Zn", "space_group": "Fmmm", "property": "Bader charges", "method": {"name": "r²SCAN, with Bader's analysis of the density", "program": "our DFT code", "known_error": "In our tests on over 100 crystals, our DFT code's and VASP's mean charges of an element differed by 0.01 e in the median, and by about 0.3 e at most, in perchlorates, where our DFT code's match a calculation with all the electrons."}, "notes": ["A Bader charge is not an oxidation state: in a salt it's usually smaller, and in an alloy it also counts how the atoms share the space.", "Our own script averages the atoms' charges, and gives any maximum of the density on a bond between two like atoms of a non-metal or metalloid to those atoms.", "Electrons between the atoms, as in an electride, count as an atom's unless the density has a maximum there."], "values": {"mean_charges_e": {"Ca": 1.15, "Ag": -2.33, "Zn": -2.22}, "mean_basin_volumes_Å3": {"Ca": 20.1, "Ag": 52.4, "Zn": 50.6}}, "structure": {"cell": {"a": 5.267, "b": 13.275, "c": 15.78}, "sites": [["Ca", "8h", 0, 0.3655, 0], ["Ca", "16m", 0, 0.1342, 0.1664], ["Ag", "8i", 0, 0, 0.3347], ["Zn", "4a", 0, 0, 0]], "relaxed_in": "r²SCAN", "starting_structure": "a calculated one from the Alexandria database"}, "ground_state": {"method": "r²SCAN", "program": "our DFT code", "energy_above_hull_meV_per_atom": 28, "magnetic_order": "none"}, "run_times": {"this_property": ["Our DFT code, r²SCAN single point with Bader charges (9 atoms, 320 k-points): 32 s on 4 vCPUs (AMD EPYC)."]}}